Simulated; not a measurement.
{"material": "amorphous SiO₂/largely crystalline HfO₂ with an oxide layer of 50% Be and 50% La, at 3.6×10¹⁴ cations/cm²", "family": "thinner and thicker dipole layers between amorphous silica and largely crystalline hafnia", "design": {"dopant": "La", "codopant": "Be", "share": 50, "cations": 4}, "added_cations_1e14_per_cm2": {"Be": 1.81, "La": 1.81}, "method": "Learned potentials made this structure. NEP89 quenched the two films, and PET-MAD relaxed them, and then, with every mass set to 25 u, melted the middle of the stack at 5000 K, held it at 3200 K for 4.5 ps, cooled it to 1400 K in 9 ps and then to 100 K, and relaxed it. r²SCAN at 500 eV (PAW, Γ point, dipole correction) then relaxed it for up to 12 steps, towards 0.12 eV/Å. Atoms tagged 0 stayed where the potentials put them, and those tagged 2 moved as one body. The undoped stacks' and crystalline oxides' values were calculated beforehand in the DFT code, with the same PAW files. A threshold shift is the vacuum step of a blank, which is the same stack with a layer of HfO₂, less this stack's. The blank's layer has as many cations as this one. What HSE06 adds to the blank is taken from a blank with eight. No cell was tested for whether bonds still join the silica to the hafnia.", "check_against_measurements": "At this dose the method failed its check. With La, Al and Y, mean shifts from the blank were 0.165 V off, where predicting no shift gives 0.166, though the three came out in the measured order. From the stack with no layer, which wasn't the check's zero, they were 0.05 V off. The measured values were interpolated or scaled from other doses, and the other elements and quantities are unchecked at this one. No measured shift was compared for Be. Measured with La alone, in other stacks: −55 mV for each 10¹⁴/cm² (Suarez-Segovia et al., IEEE Electron Device Letters), and −0.35 V from a cap of unknown dose (Sato et al., VLSI Symposium 2008).", "limits": "There is no silicon channel, gate metal or fixed charge, and the layer was put at the interface by hand. The potentials have no explicit long-range electrostatics. PET-MAD's energies favour large dipoles more than r²SCAN's do, so it probably exaggerates differences between layers. The slab's free faces can set its gap. The melt's height is fixed by an assumed volume for each oxide, which the added thickness mostly repeats.", "note": "This is one small glass. Its step scatters from glass to glass by 0.6 to 1.2 V, depending on the layer, so only the mean of many is a prediction. A state's shares are as the DFT code divides it among the atoms, and another division would give other shares.", "zero_of_the_shifts": "The blank only adds HfO₂ to HfO₂, which should shift nothing, yet its vacuum step lies 0.21 ± 0.05 V from that of the stack with no layer, for an unknown cause. So the zero of these shifts is unsure by about that much, and those from the blank were mostly more negative than the measured ones.", "threshold_shift_of_all_cells_V": {"mean": -0.301, "standard_error": 0.077, "cells": 127, "mean_from_the_stack_with_no_layer": -0.089}, "r2SCAN": {"vacuum_step_hafnia_less_silica_eV": -2.247, "slab_gap_eV": 3.698, "highest_filled_state_shares": {"O": 0.94, "Si": 0.03, "Hf": 0.0, "Be": 0.0, "La": 0.02}, "lowest_empty_state_shares": {"O": 0.4, "Si": 0.0, "Hf": 0.6, "Be": 0.0, "La": 0.0}, "threshold_shift_V": 0.892, "largest_force_left_eV_per_angstrom": 0.046, "dopants": {"Be": {"effective_coordination_number": 3.39, "oxygen_bond_angstrom": 1.613, "share_of_its_oxygens_on_Si": 0.5, "share_of_its_oxygens_on_Hf": 0.67}, "La": {"effective_coordination_number": 2.64, "oxygen_bond_angstrom": 2.23, "share_of_its_oxygens_on_Si": 0.67, "share_of_its_oxygens_on_Hf": 0.33}}, "Si_O_Si_bridges": 42, "oxygens_on_one_Si": 12, "O_O_bonds": 0}, "structure_from_the_learned_potentials": {"cell_angstrom": [10.5, 10.5, 28.0], "elements": "O O O O O O Si Si O Si Si O Si Si O O O Si O O O O O Si O Si O O O O O O Si O O Si Si Si O Si O O O O Si O O O Si O O Si Si Si O Si O O O Si O Si O O O Si O O O Si O O O Hf O Hf O O Hf O O O O O Hf Hf O O O O O O Hf O Hf O O O O Hf O O O O O O Hf Hf Hf Hf O O Hf O O O Hf Hf O O O Hf O O O Hf Hf Hf O Hf O O O Hf Hf O O Hf O O O O O Hf O Be O O Be O O La La", "tags": "010010110101110000001111100001100101110110010101000011100010001111111111211221122212122212112112111122211112121122222122212122222121121112112111111111111", "positions_angstrom": [[6.141, 8.973, 7.557], [10.262, 3.705, 11.822], [9.391, 1.949, 9.317], [10.166, 5.298, 6.511], [0.88, 7.759, 10.141], [6.963, 2.756, 8.67], [8.339, 3.192, 9.39], [0.905, 8.269, 14.166], [1.742, 6.793, 5.739], [4.638, 8.837, 10.752], [8.683, 5.002, 7.117], [8.978, 0.431, 11.44], [8.727, 3.638, 12.259], [3.006, 6.618, 15.128], [5.403, 3.307, 6.712], [3.148, 7.397, 7.916], [1.824, 9.548, 8.24], [3.17, 6.574, 6.511], [3.683, 3.306, 8.69], [4.172, 9.455, 9.306], [5.843, 9.717, 11.307], [8.432, 2.313, 13.122], [9.183, 6.759, 11.303], [3.656, 3.325, 10.317], [4.77, 7.255, 10.417], [0.199, 6.823, 6.261], [8.494, 9.266, 6.833], [4.538, 7.1, 5.783], [6.724, 8.22, 5.262], [4.508, 10.399, 13.936], [4.115, 7.706, 14.465], [7.877, 6.436, 6.896], [0.592, 8.653, 8.827], [4.281, 1.979, 10.876], [10.077, 9.801, 9.311], [9.054, 0.412, 9.808], [0.248, 7.127, 11.487], [9.404, 0.971, 12.956], [7.638, 0.006, 9.071], [7.796, 6.335, 12.069], [8.74, 10.468, 14.029], [3.407, 5.007, 6.763], [8.854, 4.558, 8.691], [1.907, 3.633, 13.345], [5.357, 8.448, 6.2], [8.177, 4.968, 12.943], [4.016, 9.436, 6.542], [3.513, 5.085, 15.076], [8.147, 7.855, 6.051], [7.968, 3.675, 6.432], [6.979, 1.038, 6.724], [7.304, 10.127, 7.545], [3.626, 9.094, 13.584], [5.368, 5.794, 10.182], [6.764, 1.394, 15.079], [4.506, 4.257, 7.678], [0.11, 7.644, 7.663], [5.345, 5.358, 8.592], [7.193, 7.288, 13.182], [3.329, 9.028, 7.991], [9.567, 7.525, 5.283], [6.842, 2.643, 7.06], [7.843, 3.333, 10.921], [10.386, 8.553, 15.37], [2.748, 7.166, 16.674], [7.762, 0.151, 15.319], [4.503, 4.621, 10.897], [3.527, 8.823, 11.998], [6.847, 5.881, 10.825], [1.295, 4.228, 11.945], [0.269, 8.221, 12.692], [2.138, 9.34, 14.212], [10.34, 3.559, 22.736], [3.499, 9.054, 17.517], [3.44, 10.429, 19.136], [10.338, 10.25, 21.211], [5.089, 9.131, 20.924], [3.154, 2.393, 18.389], [4.951, 6.541, 18.645], [5.088, 6.409, 20.724], [5.089, 3.88, 20.914], [6.837, 3.56, 22.734], [0.082, 3.171, 15.251], [8.588, 9.135, 20.918], [5.095, 1.306, 18.585], [6.839, 4.998, 21.204], [10.341, 6.366, 22.676], [10.336, 1.116, 22.688], [6.865, 9.349, 15.432], [1.588, 9.13, 20.919], [10.361, 5.198, 19.057], [3.025, 2.628, 15.596], [1.588, 7.657, 22.308], [4.637, 2.779, 13.714], [3.472, 3.962, 17.012], [8.59, 3.885, 20.922], [1.593, 10.02, 17.284], [8.361, 8.033, 17.444], [4.563, 0.207, 16.918], [4.756, 1.476, 15.223], [5.096, 1.159, 20.727], [8.589, 6.412, 20.722], [3.336, 8.806, 22.738], [6.762, 2.664, 19.078], [3.228, 7.719, 19.035], [0.174, 7.63, 18.374], [6.856, 3.98, 17.611], [1.589, 2.411, 22.313], [8.822, 6.519, 18.587], [5.088, 7.659, 22.311], [3.423, 5.134, 18.998], [8.534, 5.268, 16.997], [10.341, 4.996, 21.205], [3.339, 6.363, 22.68], [1.593, 6.407, 20.722], [10.337, 8.807, 22.735], [3.339, 10.244, 21.21], [10.059, 9.185, 17.207], [6.838, 6.366, 22.679], [6.839, 8.808, 22.737], [8.59, 1.164, 20.727], [1.604, 1.081, 18.611], [1.591, 3.878, 20.918], [8.714, 0.232, 16.712], [3.34, 3.557, 22.735], [3.34, 4.996, 21.205], [8.588, 7.662, 22.306], [5.09, 2.412, 22.309], [3.341, 1.115, 22.679], [8.47, 1.295, 18.567], [1.585, 1.158, 20.73], [6.816, 0.14, 18.992], [1.171, 5.839, 11.848], [6.839, 10.25, 21.212], [10.19, 3.836, 16.954], [10.142, 10.446, 19.022], [5.24, 5.242, 17.084], [8.589, 2.412, 22.313], [6.887, 5.562, 19.047], [0.11, 2.346, 18.253], [6.843, 1.117, 22.687], [1.571, 4.776, 17.166], [8.38, 2.768, 17.148], [1.692, 6.321, 18.544], [5.313, 2.724, 16.976], [0.842, 2.606, 14.056], [1.593, 6.798, 14.382], [0.405, 1.362, 13.252], [3.315, 3.574, 14.191], [2.109, 3.61, 10.715], [5.28, 8.034, 17.431], [5.932, 1.304, 12.094], [6.753, 7.281, 15.399]]}, "structure_after_r2SCAN": {"cell_angstrom": [10.5, 10.5, 28.0], "elements": "O O O O O O Si Si O Si Si O Si Si O O O Si O O O O O Si O Si O O O O O O Si O O Si Si Si O Si O O O O Si O O O Si O O Si Si Si O Si O O O Si O Si O O O Si O O O Si O O O Hf O Hf O O Hf O O O O O Hf Hf O O O O O O Hf O Hf O O O O Hf O O O O O O Hf Hf Hf Hf O O Hf O O O Hf Hf O O O Hf O O O Hf Hf Hf O Hf O O O Hf Hf O O Hf O O O O O Hf O Be O O Be O O La La", "tags": "010010110101110000001111100001100101110110010101000011100010001111111111211221122212122212112112111122211112121122222122212122222121121112112111111111111", "positions_angstrom": [[6.141, 8.973, 7.557], [10.256, 3.684, 11.848], [9.391, 1.949, 9.317], [10.166, 5.298, 6.511], [0.879, 7.739, 10.124], [6.963, 2.756, 8.67], [8.34, 3.19, 9.387], [0.868, 8.14, 14.132], [1.742, 6.793, 5.739], [4.611, 8.796, 10.738], [8.683, 5.002, 7.117], [8.94, 0.42, 11.42], [8.72, 3.6, 12.27], [2.967, 6.471, 15.05], [5.403, 3.307, 6.712], [3.148, 7.397, 7.916], [1.824, 9.548, 8.24], [3.17, 6.574, 6.511], [3.683, 3.306, 8.69], [4.172, 9.455, 9.306], [5.823, 9.648, 11.315], [8.442, 2.269, 13.131], [9.198, 6.655, 11.268], [3.643, 3.291, 10.306], [4.76, 7.221, 10.411], [0.199, 6.823, 6.261], [8.494, 9.266, 6.833], [4.538, 7.1, 5.783], [6.724, 8.22, 5.262], [4.461, 10.274, 13.902], [4.061, 7.575, 14.39], [7.877, 6.436, 6.896], [0.592, 8.653, 8.827], [4.263, 1.937, 10.852], [10.077, 9.801, 9.311], [9.054, 0.41, 9.794], [0.254, 7.06, 11.444], [9.41, 0.926, 12.928], [7.638, 0.006, 9.071], [7.8, 6.284, 12.031], [8.774, 10.398, 13.992], [3.407, 5.007, 6.763], [8.854, 4.558, 8.691], [1.928, 3.558, 13.295], [5.357, 8.448, 6.2], [8.148, 4.927, 12.952], [4.016, 9.436, 6.542], [3.502, 4.952, 15.004], [8.147, 7.855, 6.051], [7.968, 3.675, 6.432], [6.979, 1.038, 6.724], [7.304, 10.127, 7.545], [3.574, 8.983, 13.541], [5.352, 5.759, 10.18], [6.758, 1.255, 15.048], [4.506, 4.257, 7.678], [0.11, 7.644, 7.663], [5.345, 5.358, 8.592], [7.191, 7.262, 13.116], [3.329, 9.028, 7.991], [9.567, 7.525, 5.283], [6.842, 2.643, 7.06], [7.85, 3.31, 10.923], [10.33, 8.39, 15.326], [2.717, 6.989, 16.607], [7.758, 0.01, 15.252], [4.478, 4.591, 10.895], [3.467, 8.761, 11.953], [6.835, 5.825, 10.813], [1.298, 4.18, 11.916], [0.244, 8.143, 12.657], [2.1, 9.206, 14.21], [10.322, 3.358, 22.651], [3.476, 8.878, 17.432], [3.432, 10.237, 19.054], [10.321, 10.048, 21.125], [5.071, 8.93, 20.838], [3.124, 2.206, 18.307], [4.929, 6.359, 18.556], [5.07, 6.208, 20.639], [5.072, 3.678, 20.829], [6.819, 3.359, 22.648], [0.076, 3.066, 15.171], [8.571, 8.933, 20.832], [5.07, 1.118, 18.499], [6.821, 4.797, 21.119], [10.323, 6.164, 22.59], [10.319, 0.915, 22.602], [6.879, 9.197, 15.329], [1.57, 8.928, 20.834], [10.336, 4.999, 18.975], [2.999, 2.478, 15.505], [1.57, 7.456, 22.222], [4.676, 2.676, 13.677], [3.441, 3.792, 16.935], [8.572, 3.683, 20.836], [1.569, 9.831, 17.217], [8.327, 7.86, 17.405], [4.536, 0.033, 16.835], [4.744, 1.338, 15.152], [5.079, 0.957, 20.641], [8.571, 6.211, 20.636], [3.318, 8.604, 22.652], [6.739, 2.479, 18.998], [3.21, 7.538, 18.957], [0.143, 7.434, 18.3], [6.832, 3.79, 17.527], [1.571, 2.209, 22.227], [8.796, 6.326, 18.503], [5.07, 7.457, 22.225], [3.402, 4.951, 18.918], [8.505, 5.102, 16.905], [10.323, 4.795, 21.119], [3.322, 6.162, 22.594], [1.575, 6.205, 20.636], [10.319, 8.606, 22.649], [3.321, 10.042, 21.124], [10.028, 9.008, 17.164], [6.82, 6.165, 22.593], [6.821, 8.606, 22.651], [8.572, 0.963, 20.641], [1.586, 0.895, 18.528], [1.573, 3.676, 20.832], [8.688, 0.056, 16.661], [3.322, 3.356, 22.649], [3.322, 4.794, 21.119], [8.57, 7.461, 22.221], [5.072, 2.211, 22.223], [3.324, 0.914, 22.594], [8.446, 1.114, 18.49], [1.567, 0.956, 20.644], [6.796, -0.053, 18.915], [1.206, 5.791, 11.793], [6.821, 10.048, 21.126], [10.164, 3.674, 16.882], [10.124, 10.26, 18.955], [5.217, 5.068, 17.002], [8.571, 2.21, 22.228], [6.865, 5.357, 18.968], [0.108, 2.156, 18.154], [6.825, 0.916, 22.601], [1.553, 4.604, 17.096], [8.37, 2.593, 17.095], [1.672, 6.146, 18.462], [5.276, 2.547, 16.918], [0.87, 2.521, 13.988], [1.54, 6.659, 14.334], [0.424, 1.281, 13.19], [3.335, 3.457, 14.127], [2.086, 3.546, 10.682], [5.253, 7.852, 17.346], [5.953, 1.258, 12.007], [6.749, 7.118, 15.318]]}, "run_times": ["melt and quench of 2 cells with the learned potential PET-MAD, 64 runs (153 atoms): 1,815 to 4,744 s each on 4 vCPUs (AMD EPYC, Intel Xeon).", "r²SCAN relaxation, 127 runs (153 atoms): 96 to 649 s each on 16 vCPUs (AMD EPYC, Intel Xeon).", "HSE06 single point, 4 runs (153 atoms): 370 to 755 s each on 16 vCPUs (AMD EPYC, Intel Xeon)."]}